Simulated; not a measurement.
{"material": "amorphous Sb₁₃Te₄₉S₃₈", "family": "selector and phase-change alloys", "design": {"base": "Te", "second": "Sb", "second_percent": 13, "third": "S", "third_percent": 38, "fourth": null, "fourth_percent": 0}, "nominal_atomic_percent": {"S": 38.0, "Sb": 13.0, "Te": 49.0}, "method": "One cell of this glass. A learned potential (a NEP) made a melt of about 100 atoms at 1400 K. The DFT code then cooled it on r²SCAN+rVV10's own forces, from 1200 to 300 K at 14 K/ps under 0.3 GPa, at Γ, with large-core PAW datasets, a cutoff of 300 eV, a smearing of 0.15 eV, steps of 7 fs and a loose convergence of the electrons. It then relaxed the atoms and the volume at 0 K, with its usual datasets. One cell's values scatter about the glass's. The load was chosen to bring six trial glasses near their measured densities when a learned potential cooled them. So fast a quench leaves more disorder than a real glass has, and the composition may really crystallise or unmix. The DFT code calculated the cells in r²SCAN+rVV10 at Γ, without spin. A cell counts as relaxed if no force is over 0.15 eV/Å. A learned potential proposes how the ions follow a strain or a field, and directions in which it slides are pinned. That can leave one cell's modulus a fifth too high. The moduli are Voigt's averages, an upper bound. Neighbours are counted within 0.4 Å of the sum of their covalent radii but not across four-membered rings, and their means are over the atoms. The mean bond length averages each kind of bond's median. The formation energy is from the elements' crystals, in the same build and at the same cutoff but on their own k-meshes, with no correction. The electrons' responses are plain r²SCAN's. ε∞ and the Born charges are by perturbation theory, on a shifted 2×2×2 mesh. The spectrum is the DFT code's, of independent electrons on a 2×2×2 mesh, with the empty bands raised by HSE06's shift. Tauc's line is fitted where α is 100,000 to 400,000 per cm. The index is at 1550 nm, from that spectrum alone. The index leaves out the defects' absorption, below the Tauc gap or under 0.25 eV in r²SCAN. From that cut up to the foot of the range of Tauc's fit, or to 0.2 eV above the cut if that is higher, ε₂ is capped by a curve of Tauc's form, (1 − cut/E)², which is scaled to meet the spectrum there, so that ε₂ falls to zero with no step. That shape is a choice. The cut, and the share of ε₂ that the cap keeps, are the whole glass's. A nearly gapless cell's index can be a fifth from the others'. In plain r²SCAN this cell's gap is 0.80 eV at Γ, but 0.75 eV on the spectrum's mesh, so a gap at Γ overstates its band gap.", "check_against_measurements": "None of these values has been checked against measurements.", "atoms_in_the_cell": {"S": 39, "Sb": 14, "Te": 50}, "density_g_per_cm3": 4.701, "youngs_modulus_gpa": null, "mean_coordination": 2.291, "mean_bond_length_angstrom": 2.596, "formation_energy_ev_per_atom": 0.021, "static_dielectric_constant": 21.305, "refractive_index": 3.443, "tauc_gap_ev": 0.909, "bulk_modulus_gpa": null, "shear_modulus_gpa": null, "electronic_dielectric_constant": 11.424, "hse06_gap_between_levels_at_gamma_ev": 1.148, "failures": [], "structure_relaxed_by_dft": {"cubic_cell_side_angstrom": 14.884, "positions_angstrom": {"S": [[4.361, 13.788, 5.233], [6.882, 9.455, 10.294], [5.441, 10.428, 6.99], [13.577, 14.49, 1.483], [14.573, 4.954, 9.717], [9.018, 5.7, 4.541], [11.761, 3.988, 7.674], [0.402, 4.212, 6.256], [3.323, 10.774, 3.839], [13.747, 3.866, 13.195], [1.976, 8.845, 6.449], [8.898, 8.62, 6.85], [2.345, 6.948, 12.175], [0.918, 0.623, 5.524], [0.314, 8.972, 14.803], [9.722, 7.523, 1.425], [2.274, 12.679, 12.869], [8.794, 5.5, 13.35], [3.202, 9.561, 9.674], [5.773, 7.501, 12.91], [1.492, 1.59, 9.103], [14.013, 5.68, 3.441], [14.236, 13.818, 8.828], [14.823, 10.389, 8.879], [4.542, 13.048, 1.682], [0.277, 11.984, 5.661], [4.858, 14.001, 14.805], [2.189, 6.014, 1.479], [12.472, 2.318, 4.717], [5.443, 5.888, 3.19], [6.653, 3.429, 8.634], [8.516, 12.978, 14.478], [6.939, 0.401, 12.234], [12.665, 1.689, 10.02], [6.332, 1.717, 3.519], [7.884, 6.191, 10.13], [0.946, 2.578, 2.703], [9.436, 2.859, 10.527], [11.879, 12.738, 13.52]], "Sb": [[14.747, 0.561, 10.706], [2.147, 14.678, 7.528], [12.997, 11.938, 9.718], [13.649, 2.482, 6.906], [8.938, 8.337, 4.296], [7.15, 0.156, 14.753], [12.246, 4.147, 10.085], [1.96, 2.843, 4.933], [8.161, 5.667, 0.783], [13.515, 3.328, 2.736], [8.152, 7.717, 12.058], [14.52, 9.731, 6.53], [7.286, 4.008, 11.016], [1.677, 9.088, 11.665]], "Te": [[11.745, 8.722, 4.226], [0.614, 13.662, 0.177], [12.812, 12.821, 3.137], [3.066, 14.385, 3.3], [6.024, 3.338, 14.838], [5.842, 6.919, 7.239], [7.394, 14.293, 3.1], [7.485, 11.569, 12.858], [6.668, 9.723, 1.499], [12.378, 6.375, 5.497], [0.379, 6.455, 14.673], [8.794, 0.645, 9.679], [11.743, 9.416, 13.059], [5.018, 8.012, 9.914], [4.523, 1.094, 6.755], [10.257, 6.74, 7.507], [4.295, 3.247, 8.852], [3.151, 11.03, 6.169], [4.813, 0.353, 11.11], [0.868, 3.371, 11.945], [2.214, 1.871, 13.912], [6.068, 12.529, 7.949], [3.813, 4.174, 13.444], [4.369, 12.683, 10.25], [14.308, 7.437, 9.353], [9.086, 9.389, 14.755], [9.168, 11.976, 10.583], [10.938, 11.204, 1.609], [11.184, 11.743, 7.465], [9.004, 11.542, 3.52], [9.92, 0.518, 3.389], [4.473, 2.128, 2.104], [13.158, 1.651, 14.118], [11.625, 7.974, 9.724], [5.755, 7.306, 0.413], [14.244, 12.288, 12.943], [0.374, 11.428, 3.294], [10.437, 1.876, 14.153], [4.4, 8.195, 3.681], [3.516, 5.539, 7.234], [1.796, 7.068, 3.631], [6.765, 5.058, 5.015], [2.438, 9.646, 0.735], [10.848, 13.902, 11.607], [9.815, 2.774, 1.79], [3.581, 10.737, 13.313], [12.815, 6.42, 1.14], [11.458, 14.289, 6.492], [12.417, 6.784, 13.15], [9.054, 0.675, 6.966]]}}, "notes_on_the_results": {"why_null": "Values of youngs_modulus_gpa, bulk_modulus_gpa and shear_modulus_gpa that aren't known to be sound are left out."}, "run_times": ["melt and quench on a learned NEP in LAMMPS, and an anneal on PET-MAD-S 1.6, of which only 4 hot melts are used here, 6 runs (97 to 103 atoms): 1,410 to 1,556 s each on 4 vCPUs (AMD EPYC).", "r²SCAN+rVV10 dynamics in the DFT code, for one of a quench's four stages, 16 runs (97 to 103 atoms): 243 to 414 s each on one H100.", "r²SCAN+rVV10 relaxation, 4 runs (97 to 103 atoms): 110 to 148 s each on 8 vCPUs (AMD EPYC, Intel Xeon).", "r²SCAN optical spectrum and HSE06 levels in the DFT code, 4 runs (97 to 103 atoms): 110 to 342 s each on 16 vCPUs (AMD EPYC, Intel Xeon).", "r²SCAN+rVV10 elastic constants in the DFT code, with the ions' moves proposed by the learned potential PET-MAD-S 1.6, 4 runs (97 to 103 atoms): 241 to 528 s each on 16 vCPUs (AMD EPYC, Intel Xeon).", "r²SCAN response to a field in the DFT code, 2 runs (97 to 103 atoms): 28 to 33 s each on one H100.", "r²SCAN+rVV10 force constants in the DFT code, along moves proposed by the learned potential PET-MAD-S 1.6, 2 runs (97 to 103 atoms): 198 to 262 s each on 16 vCPUs (AMD EPYC, Intel Xeon)."]}